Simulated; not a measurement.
{"formula": "Rh3Sb2As2", "space_group": "P2_1/c", "property": "plasma frequency and Fermi velocity", "method": {"name": "r²SCAN", "program": "The DFT code and BoltzTraP2 26.3.1", "known_error": "In our tests on 28 metals, its plasma frequencies missed the measured ones by 13% in the median and were mostly too high, most of all in the magnets Fe and FeSn, at 1.7 and 2.6 times the measured."}, "notes": ["BoltzTraP2 interpolated the bands from 1628 irreducible k-points. The sums over the Fermi surface are at 300 K, without spin–orbit coupling. The plasma frequency is Drude's, unscreened. All electrons are taken to have one mean free path λ, which isn't calculated. Correlations that make electrons heavier are left out."], "structure": {"cell": {"a": 6.648, "b": 6.716, "c": 6.569, "beta": 113.55}, "sites": [["Rh", "2a", 0, 0, 0], ["Rh", "4e", 0.3073, 0.0191, 0.794], ["Sb", "4e", 0.1306, 0.6564, 0.8977], ["As", "4e", 0.3632, 0.159, 0.1594]], "relaxed_in": "r²SCAN", "starting_structure": "a calculated one from the Alexandria database"}, "values": {"plasma_frequency_eV": 2.75, "rms_fermi_velocity_1e5_m_per_s": 3.12, "resistivity_times_mean_free_path_1e-16_ohm_m2": 22.6, "lowest_plasma_frequency_eV": 2.48, "highest_plasma_frequency_eV": 2.95, "resistivity_times_mean_free_path_along_best_axis_1e-16_ohm_m2": 19.7, "resistivity_times_mean_free_path_along_worst_axis_1e-16_ohm_m2": 25.9}, "ground_state": {"method": "r²SCAN", "program": "dft", "energy_above_hull_meV_per_atom": 98, "magnetic_order": "none"}, "notes_on_the_results": {"notes": ["The plasma frequency is 2.95 eV at 2° from c, 2.80 along b and 2.48 at 2° from the normal to the bc plane, with a root mean square of 2.75. On their own k-mesh, these sums have 0.57 states per eV and atom at the Fermi level.", "The resistivity times λ is 19.7 × 10⁻¹⁶ Ω m² along c, 23.0 along b and 25.9 normal to the bc plane, with a harmonic mean of 22.6."]}, "run_times": {"this_property": ["r²SCAN single point with band energies, 8 runs (14 atoms, 180 k-points): from 27 s (bands at 90 k-points) to 73 s (bands at 814 k-points) on 16 vCPUs (Intel Xeon), summing to 6.3 min.", "BoltzTraP2, band interpolation and Boltzmann transport, 4 runs (14 atoms, 6 bands): from 3 s (90 irreducible k-points) to 11 s (1,628 irreducible k-points) on 4 vCPUs (AMD EPYC), summing to 22 s.", "Together these used 1.7 vCPU-hours."]}}